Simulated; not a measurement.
{"formula": "Nb2CAs", "space_group": "P6_3/mmc", "property": "phonon spectrum", "method": {"name": "harmonic phonons by finite displacements in r²SCAN", "program": "The DFT code for the forces and phonopy 4.13 for the interpolation, with our own scripts for the force constants and sums", "known_error": "In our tests on crystals that r²SCAN makes metals without moments, the entropy at 298 K was typically 2% from the measured one and at worst 13% too low (13 crystals), the highest optical frequency at Γ, without any longitudinal shift, typically 4% and at worst 14% (14), and the zone's boundary wasn't tested."}, "notes": ["The force constants are from frozen waves at 8 distinct wavevectors, on a superlattice that is at least 13 Å across.", "The electrons are smeared by 0.15 eV, which weakens any anomaly that comes from the Fermi surface.", "The sums over the modes are given whether or not the crystal survives to each temperature, and leave out anharmonicity, thermal expansion and the electrons' part.", "The k-points can move a metal's low modes far: in our tests a denser mesh raised one by half in one metal, and made a large imaginary one real in another.", "An instability that the Fermi surface causes between the calculated wavevectors could be missed, as could a weak one to a uniform strain.", "The Debye temperature is that of a Debye spectrum with the same mean frequency, and can lie far from the usual one, which rests on the sound waves.", "The dispersion's lines are in the reciprocal axes of the conventional cell, and run from Γ up to the wave that doubles the primitive cell. A point with * is interpolated, which is least sure for the lowest branches, and can make a real mode imaginary."], "values": {"has_imaginary_modes": false, "highest_frequency_cm-1": 600, "optical_frequencies_at_gamma_cm-1": [113, 113, 132, 132, 156, 192, 193, 193, 205, 205, 233, 233, 252, 276, 279, 526, 529, 588, 588, 597, 597], "frequencies_at_zone_boundary_cm-1": {"A": [65, 65, 65, 65, 93, 93, 166, 166, 166, 166, 223, 223, 223, 223, 234, 234, 271, 271, 528, 528, 592, 592, 592, 592], "M": [139, 154, 158, 158, 163, 166, 168, 194, 203, 204, 208, 217, 221, 226, 228, 254, 258, 261, 510, 511, 579, 587, 589, 595], "L": [140, 140, 159, 159, 172, 172, 182, 182, 192, 192, 219, 219, 221, 221, 243, 243, 261, 261, 510, 510, 581, 581, 592, 592]}, "dispersion_cm-1": {"(ζ, 0, 0)": {"ζ = 0": [0, 0, 0, 113, 113, 132, 132, 156, 192, 193, 193, 205, 205, 233, 233, 252, 276, 279, 526, 529, 588, 588, 597, 597], "ζ = 1/8*": [54, 66, 95, 115, 115, 122, 136, 182, 192, 195, 202, 206, 210, 230, 234, 251, 271, 276, 523, 524, 588, 591, 597, 599], "ζ = 1/4": [98, 117, 123, 133, 140, 146, 162, 187, 192, 201, 206, 210, 226, 228, 234, 249, 258, 276, 514, 517, 588, 593, 594, 600], "ζ = 3/8*": [128, 143, 151, 153, 154, 167, 176, 180, 191, 204, 206, 219, 224, 226, 243, 246, 253, 270, 509, 512, 585, 588, 589, 598], "ζ = 1/2": [139, 154, 158, 158, 163, 166, 168, 194, 203, 204, 208, 217, 221, 226, 228, 254, 258, 261, 510, 511, 579, 587, 589, 595]}, "(ζ, ζ, 0)": {"ζ = 0": [0, 0, 0, 113, 113, 132, 132, 156, 192, 193, 193, 205, 205, 233, 233, 252, 276, 279, 526, 529, 588, 588, 597, 597], "ζ = 1/6*": [113, 120, 137, 140, 151, 154, 170, 184, 185, 191, 206, 220, 225, 232, 235, 249, 255, 274, 512, 514, 588, 590, 594, 598], "ζ = 1/4": [143, 146, 151, 156, 169, 171, 173, 186, 186, 199, 205, 213, 226, 236, 239, 247, 248, 264, 508, 513, 580, 586, 588, 590], "ζ = 1/3*": [147, 147, 163, 163, 165, 177, 178, 178, 194, 208, 212, 212, 216, 234, 234, 240, 255, 255, 505, 516, 580, 580, 585, 585], "ζ = 1/2": [139, 154, 158, 158, 163, 166, 168, 194, 203, 204, 208, 217, 221, 226, 228, 254, 258, 261, 510, 511, 579, 587, 589, 595]}, "(0, 0, ζ)": {"ζ = 0": [0, 0, 0, 113, 113, 132, 132, 156, 192, 193, 193, 205, 205, 233, 233, 252, 276, 279, 526, 529, 588, 588, 597, 597], "ζ = 1/8*": [16, 16, 24, 107, 107, 138, 138, 149, 190, 190, 198, 208, 208, 233, 233, 251, 275, 278, 527, 529, 589, 589, 596, 596], "ζ = 1/4*": [33, 33, 47, 94, 94, 133, 147, 147, 183, 183, 211, 213, 213, 230, 230, 248, 273, 275, 527, 529, 589, 589, 595, 595], "ζ = 3/8*": [49, 49, 71, 80, 80, 114, 157, 157, 175, 175, 218, 218, 223, 227, 227, 243, 271, 273, 527, 529, 591, 591, 594, 594], "ζ = 1/2": [65, 65, 65, 65, 93, 93, 166, 166, 166, 166, 223, 223, 223, 223, 234, 234, 271, 271, 528, 528, 592, 592, 592, 592]}}, "density_of_states": {"bin_width_cm-1": 40, "percent_of_modes": [0, 1, 3, 16, 20, 21, 13, 0, 0, 0, 0, 0, 7, 1, 17, 0]}, "mean_frequency_cm-1": 285, "mean_frequency_by_element_cm-1": {"Nb": 195, "C": 547, "As": 203}, "debye_temperature_of_the_mean_frequency_K": 547, "widest_gap_cm-1": 225, "branch_groups": [{"branches": 18, "range_cm-1": [0, 279], "kinetic_energy_percent": {"Nb": 65, "As": 33}}, {"branches": 2, "range_cm-1": [504, 529], "kinetic_energy_percent": {"C": 97}}, {"branches": 4, "range_cm-1": [577, 600], "kinetic_energy_percent": {"C": 95}}], "zero_point_energy_meV_per_atom": 53.0, "vibrational_free_energy_meV_per_atom": {"50 K": 53, "100 K": 51, "200 K": 40, "298 K": 21, "600 K": -78, "1000 K": -267}, "vibrational_entropy_J_per_K_mol_atoms": {"50 K": 0.9, "100 K": 5.5, "200 K": 15.3, "298 K": 23.1, "600 K": 38.8, "1000 K": 51.2}, "isochoric_heat_capacity_J_per_K_mol_atoms": {"50 K": 3.0, "100 K": 10.5, "200 K": 17.7, "298 K": 20.8, "600 K": 23.7, "1000 K": 24.5}, "isochoric_specific_heat_at_298_K_J_per_g_K": 0.306, "mean_on_site_force_constant_N_per_m": {"Nb": 236, "C": 217, "As": 192}, "rms_displacement_along_one_axis_at_298_K_Å": {"Nb": 0.055, "C": 0.065, "As": 0.057}, "rms_displacement_along_one_axis_at_0_K_Å": {"Nb": 0.032, "C": 0.053, "As": 0.035}, "rms_displacement_by_axis_at_298_K_Å": {"Nb": {"c": 0.052, "perpendicular to c": 0.056}, "C": {"c": 0.067, "perpendicular to c": 0.064}, "As": {"c": 0.053, "perpendicular to c": 0.059}}}, "measured": ["Measured: Debye temperature 520 K (211 MAX phase, calorimetric)."], "structure": {"cell": {"a": 3.344, "c": 11.877}, "sites": [["Nb", "4f", "1/3", "2/3", 0.5944], ["C", "2a", 0, 0, 0], ["As", "2c", "1/3", "2/3", 0.25]], "relaxed_in": "r²SCAN", "starting_structure": "a calculated one from the Materials Project"}, "ground_state": {"method": "r²SCAN", "program": "dft", "energy_above_hull_meV_per_atom": 0, "magnetic_order": "none"}, "notes_on_the_results": {"notes": ["The zone's boundary is listed only where a wave doubles the cell. The softest mode there has 70% of its kinetic energy on Nb and 26% on As, and moves the atoms mostly perpendicular to c."]}, "run_times": {"this_property": ["r²SCAN single point (8 atoms, 1,536 k-points): 18 s on 4 vCPUs (AMD EPYC).", "r²SCAN single point, 32 runs: from 22 s (8 atoms, 1,536 k-points) to 3.5 min (32 atoms, 384 k-points) on 16 vCPUs (AMD EPYC), summing to 56 min.", "phonopy, phonon spectrum and thermal properties from given force constants (8 atoms): 2 s on 4 vCPUs (AMD EPYC).", "phonopy, phonon density of states from given force constants (8 atoms): 2 s on 4 vCPUs (AMD EPYC).", "phonopy, phonon dispersion from given force constants (8 atoms): 2 s on 4 vCPUs (AMD EPYC).", "Together these used 15 vCPU-hours."]}}